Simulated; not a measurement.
{"formula": "AmOS", "space_group": "Cmce", "property": "band gap", "method": {"name": "HSE06, without phonons or spin–orbit coupling", "program": "our DFT code", "known_error": "We have no test on such magnets, and in our tests on four magnetic dioxides of actinides HSE06 missed the measured gap by 0.3 eV on average."}, "notes": ["With americium this gap may depend on the code: in our one test, of its diiodide, VASP's was 0.4 eV narrower than our DFT code's.", "HSE06 with spin–orbit coupling isn't set up here for magnets.", "Spin–orbit coupling, which is left out, splits a partly filled f shell, and may change this gap markedly.", "Coordinates of k are in the reciprocal axes of the conventional cell.", "The remaining notes are on the crystal's structure and ground state.", "Nearly all the compounds of Am from which the hull is built are copies of like elements' compounds, so a missing competing phase is likelier than usual.", "A partly filled 5f shell has several states in r²SCAN, and a calculation can end in one that is up to 0.1 eV per atom above the lowest, with another gap and another ranking of the magnetic orders. In our tests against measurement, r²SCAN bound trivalent americium too weakly, by about 0.8 eV for each Am atom, and tetravalent by 0.4. So it can make americium divalent where it really isn't.", "The ground state's moments on americium are the spins alone, without the orbital moments that spin–orbit coupling brings. In trivalent americium, the usual kind, the orbital moment cancels the spin, so americium may really have no moment.", "r²SCAN puts the filled 5f levels of americium too high and the empty ones too low, so the real gap may be much wider than r²SCAN's.", "The ground state's two gaps alone don't show whether spin–orbit coupling has inverted the bands.", "r²SCAN can choose the wrong magnetic order, or give one to a crystal that really has none."], "values": {"band_gap_eV": 2.01, "gap_type": "indirect", "valence_top_at": "zone-boundary point k = (1, 0, 0)", "conduction_bottom_at": "zone-boundary point k = (0.5, 0.5, 0.5)", "least_direct_gap_eV": 2.12, "least_direct_gap_at": "Γ", "band_gap_with_spin_orbit_eV": null}, "structure": {"cell": {"a": 12.866, "b": 5.753, "c": 5.754}, "sites": [["Am", "8d", 0.159, 0, 0], ["O", "8e", 0.25, 0.2491, 0.25], ["S", "8f", 0, 0.1287, 0.6288]], "relaxed_in": "r²SCAN", "starting_structure": "a guess, made by putting other elements into another crystal's structure, with its cell estimated from like compounds, by learned potentials and a fit to DFT's volumes"}, "ground_state": {"method": "r²SCAN", "program": "our DFT code", "energy_above_hull_meV_per_atom": 6, "band_gap_eV": 0.55, "band_gap_with_spin_orbit_eV": 0.32, "magnetic_order": "antiferromagnetic"}, "run_times": {"this_property": ["Our DFT code, HSE06 single point with band energies, 2 runs (12 atoms, 36 k-points, bands at 7 k-points, spin-polarised): 5.0 to 7.3 min each on 16 vCPUs (Intel Xeon).", "Our DFT code, PBEsol+U single point, 2 runs (12 atoms, 3×3×3 k-mesh, spin-polarised): 22 to 29 s each on 4 vCPUs (Intel Xeon).", "Our DFT code, PBEsol+U search for the lowest filling of the orbitals (12 atoms, 3×3×3 k-mesh, spin-polarised, light settings): 85 s on 4 vCPUs (Intel Xeon).", "Together these used 3.4 vCPU-hours."]}}